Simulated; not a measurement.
{"formula": "Na4Al3Si3O12Br", "space_group": "P-43n", "property": "band gap", "method": {"name": "HSE06, without phonons or spin–orbit coupling, but for the values that name the coupling", "program": "dft"}, "notes": ["The change that spin–orbit coupling makes to the gap is from HSE06 made self-consistent with it."], "structure": {"cell": {"a": 8.925}, "sites": [["Na", "8e", 0.1856, 0.1856, 0.1856], ["Al", "6c", 0.25, 0.5, 0], ["Si", "6d", 0.25, 0, 0.5], ["O", "24i", 0.0595, 0.3601, 0.65], ["Br", "2a", 0, 0, 0]], "relaxed_in": "r²SCAN", "starting_structure": "a measured one from the Crystallography Open Database"}, "values": {"band_gap_eV": 6.08, "gap_type": "direct", "valence_top_at": "Γ", "conduction_bottom_at": "Γ", "least_direct_gap_eV": 6.08, "band_gap_with_spin_orbit_eV": 5.94, "least_direct_gap_with_spin_orbit_eV": 5.94}, "ground_state": {"method": "r²SCAN", "program": "dft", "energy_above_hull_meV_per_atom": 0, "band_gap_eV": 5.3, "magnetic_order": "none"}, "notes_on_the_results": {"on_the_method": {"known_error": "In our tests on 19 crystals other than halides to which it gave over 6 eV, HSE06 missed the measured gap, mostly an edge of absorption, by 0.65 eV on average, and was usually too narrow."}}, "run_times": {"this_property": ["HSE06 single point with band energies (46 atoms, 3×3×3 k-mesh, bands at 3 k-points): 63 s on 32 vCPUs (AMD EPYC).", "r²SCAN+SOC single point with band energies (46 atoms, 3×3×3 k-mesh, with a search for the band edges over many further k-points): 36 s on 16 vCPUs (AMD EPYC).", "HSE06+SOC single point (46 atoms, 3×3×3 k-mesh): 3.5 min on 32 vCPUs (AMD EPYC).", "Together these used 2.6 vCPU-hours."]}}